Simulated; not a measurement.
{"material": "amorphous Hf₈₉La₁₁ oxynitride with 5% N", "family": "amorphous high-κ oxides", "design": {"base": "Hf", "second": "La", "second_percent": 11, "third": null, "third_percent": 0, "fourth": null, "fourth_percent": 0, "nitrogen": 5}, "nominal_atomic_percent": {"Hf": 30.72, "La": 3.8, "N": 3.27, "O": 62.21}, "method": "One cell of this glass, which learned potentials quenched from the melt and DFT then relaxed. One cell's values scatter about the glass's. Springs kept the hot anions from pairing. So fast a quench leaves more disorder than a real glass has, and the composition may really crystallise or unmix. VASP then calculated the cells in r²SCAN+rVV10 at one k-point, without spin. A learned potential proposes how the ions follow a strain or a field, and directions in which it slides are pinned. That can leave one cell's modulus a fifth too high. The moduli are Voigt's averages, an upper bound. Neighbours are counted within 1.32 times the cation's usual distance to its three nearest anions, and their means are over the cations. The mean bond length averages each kind of bond's median. The formation energy is from the elements' crystals and molecules, with no correction. The electrons' responses are plain r²SCAN's. The spectrum is of independent electrons on a finer mesh, with the empty bands raised by HSE06's shift. Tauc's line is fitted where α is 30,000 to 200,000 per cm, and no gap is given where it ends well below the cells' lowest transitions. The index is at 633 nm, from ε∞ in a finite field, with that spectrum's dispersion.", "check_against_measurements": {"summary": "Against measurements on dense films and bulk glasses of oxides and oxynitrides, this method's mean error, and its root-mean-square error in a change, were: density 1% low and 5% (45 cases); Young's modulus 18% low and 21% (29 cases); index 1% high and 3% (34 cases); dielectric constant κ 3% low and 37% (76 cases); Tauc gap 13% low and 23% (31 cases, and 1 with no value). Over amorphous materials of all sorts, they were 1% high and 2% for 50 bond lengths, and 1% high and 13% for 53 coordination numbers. No formation energy or thermal conductivity was compared.", "properties": {"density": {"bar": "met", "least_change_taken_as_resolved": "12%"}, "Young's modulus": {"bar": "missed, with an error in a change of 21% (23% among films), against a bar of 11% and 64% for predicting no change", "least_change_taken_as_resolved": "26%"}, "refractive index": {"bar": "missed, with an error in a change of 4.1% among films, against a bar of 3.5% and 19% for predicting no change", "least_change_taken_as_resolved": "7%"}, "dielectric constant κ": {"bar": "missed, with an error in a change of 37% (45% among films), against a bar of 15% and 90% for predicting no change", "least_change_taken_as_resolved": "57%"}, "Tauc gap": {"bar": "missed, with an error in a change of 23%, against a bar of 9% and 39% for predicting no change", "least_change_taken_as_resolved": "26%"}, "mean bond length": {"bar": "missed, with an error in a change of 2.7% among films, against a bar of 2% and 22% for predicting no change", "least_change_taken_as_resolved": "4%"}, "mean coordination number": {"bar": "missed, with an error in a change of 13% (15% among films), against a bar of 10% and 69% for predicting no change", "least_change_taken_as_resolved": "17%"}}}, "atoms_in_the_cell": {"Hf": 30, "La": 5, "N": 3, "O": 63}, "density_g_per_cm3": 9.323, "youngs_modulus_gpa": 140.643, "mean_coordination": 6.657, "mean_bond_length_angstrom": 2.183, "formation_energy_ev_per_atom": -3.645, "static_dielectric_constant": 26.309, "refractive_index": 2.159, "tauc_gap_ev": 4.263, "bulk_modulus_gpa": 145.125, "shear_modulus_gpa": 52.538, "electronic_dielectric_constant": 4.508, "hse06_gap_between_levels_at_gamma_ev": 4.55, "failures": [], "structure_from_the_learned_potential": {"cubic_cell_side_angstrom": 10.846, "positions_angstrom": {"Hf": [[6.662, 3.447, 2.439], [0.306, 7.932, 4.114], [8.773, 2.158, 10.746], [9.55, 6.019, 2.022], [3.834, 5.644, 10.209], [6.029, 5.884, 4.807], [1.77, 7.351, 8.686], [5.53, 2.069, 10.039], [9.378, 10.158, 2.137], [6.212, 10.168, 0.079], [6.065, 7.517, 1.573], [9.171, 4.577, 4.84], [1.023, 8.34, 0.754], [2.553, 2.803, 8.4], [5.147, 0.456, 6.962], [7.913, 1.057, 5.312], [8.746, 8.183, 10.386], [8.004, 8.451, 4.808], [6.603, 3.383, 7.266], [5.444, 0.062, 3.328], [2.212, 10.617, 3.071], [0.63, 4.841, 10.373], [0.38, 2.511, 2.617], [3.347, 2.469, 1.36], [7.671, 4.949, 9.88], [3.297, 8.509, 5.537], [1.156, 0.663, 6.144], [1.571, 5.183, 6.634], [8.928, 10.316, 7.941], [9.231, 6.771, 7.381]], "La": [[3.744, 2.983, 4.97], [5.807, 7.799, 8.108], [2.576, 5.681, 2.699], [9.94, 2.867, 7.796], [2.863, 10.685, 10.05]], "N": [[7.23, 2.934, 9.268], [2.61, 4.921, 8.462], [9.922, 0.644, 6.439]], "O": [[9.437, 0.994, 9.26], [7.919, 6.88, 9.032], [6.911, 1.645, 3.306], [1.868, 6.614, 10.696], [4.284, 9.455, 7.106], [9.571, 4.005, 9.958], [5.541, 4.748, 6.37], [10.822, 4.326, 1.504], [3.394, 0.995, 6.071], [3.405, 2.196, 10.14], [0.63, 7.006, 2.193], [7.304, 0.585, 7.224], [9.864, 2.951, 3.949], [5.23, 4.486, 3.524], [1.481, 9.704, 5.273], [0.398, 9.602, 2.82], [7.137, 1.125, 0.355], [5.668, 5.256, 9.573], [7.765, 8.668, 6.813], [1.751, 1.173, 1.479], [2.254, 3.375, 2.882], [3.738, 7.337, 9.064], [1.45, 3.023, 6.607], [9.897, 7.93, 5.68], [4.873, 7.26, 5.663], [7.898, 6.296, 5.605], [9.82, 8.506, 8.512], [7.838, 4.959, 3.322], [5.594, 9.479, 1.997], [8.137, 4.844, 7.822], [10.36, 5.079, 6.408], [2.64, 4.329, 0.505], [7.852, 9.275, 1.139], [0.163, 6.047, 8.539], [8.611, 10.32, 4.036], [5.754, 8.235, 10.538], [2.289, 7.565, 4.026], [1.417, 9.0, 9.642], [1.943, 7.281, 6.681], [4.789, 2.448, 8.02], [3.929, 1.388, 3.123], [10.217, 9.395, 0.406], [1.776, 0.836, 8.124], [8.216, 3.034, 5.967], [5.254, 3.237, 0.98], [9.755, 1.282, 1.599], [1.193, 1.249, 4.108], [10.459, 5.802, 3.922], [5.258, 0.149, 9.144], [9.237, 7.952, 3.061], [7.729, 6.552, 0.859], [6.295, 10.385, 5.087], [10.112, 6.644, 0.13], [5.924, 2.029, 5.741], [6.567, 7.528, 3.598], [7.631, 9.666, 9.437], [4.479, 6.362, 1.296], [7.928, 3.829, 0.952], [2.67, 5.035, 5.052], [2.538, 9.45, 1.336], [0.897, 3.047, 9.489], [3.833, 9.813, 4.016], [4.665, 0.643, 0.723]]}}, "structure_relaxed_by_dft": {"cubic_cell_side_angstrom": 10.814, "positions_angstrom": {"Hf": [[6.652, 3.425, 2.421], [0.301, 7.899, 4.104], [8.774, 2.161, 10.705], [9.516, 5.985, 2.015], [3.815, 5.63, 10.181], [6.022, 5.857, 4.747], [1.731, 7.353, 8.67], [5.521, 2.101, 10.026], [9.359, 10.125, 2.127], [6.185, 10.163, 0.074], [6.047, 7.508, 1.551], [9.116, 4.559, 4.835], [1.021, 8.31, 0.787], [2.549, 2.784, 8.358], [5.107, 0.483, 7.017], [7.925, 1.034, 5.274], [8.71, 8.161, 10.363], [7.941, 8.479, 4.773], [6.589, 3.386, 7.244], [5.44, 0.049, 3.311], [2.223, 10.571, 3.095], [0.637, 4.818, 10.337], [0.365, 2.499, 2.615], [3.338, 2.476, 1.377], [7.642, 4.947, 9.859], [3.308, 8.465, 5.536], [1.151, 0.667, 6.127], [1.528, 5.182, 6.629], [8.913, 10.289, 7.93], [9.178, 6.778, 7.329]], "La": [[3.743, 3.001, 4.964], [5.794, 7.753, 8.079], [2.594, 5.667, 2.698], [9.918, 2.882, 7.773], [2.786, 10.709, 10.092]], "N": [[7.247, 2.902, 9.224], [2.58, 4.905, 8.443], [9.87, 0.671, 6.424]], "O": [[9.435, 0.981, 9.243], [7.896, 6.857, 9.011], [6.916, 1.622, 3.286], [1.853, 6.595, 10.661], [4.291, 9.437, 7.075], [9.544, 4.016, 9.901], [5.49, 4.672, 6.258], [10.768, 4.29, 1.498], [3.354, 1.038, 6.106], [3.402, 2.242, 10.114], [0.631, 6.948, 2.201], [7.262, 0.48, 7.167], [9.788, 2.92, 3.931], [5.191, 4.464, 3.466], [1.498, 9.693, 5.242], [0.421, 9.548, 2.783], [7.127, 1.139, 0.354], [5.637, 5.192, 9.515], [7.766, 8.566, 6.809], [1.751, 1.171, 1.464], [2.237, 3.366, 2.899], [3.711, 7.314, 9.034], [1.416, 3.033, 6.589], [9.881, 7.924, 5.672], [4.884, 7.227, 5.656], [7.866, 6.271, 5.563], [9.811, 8.474, 8.502], [7.784, 4.94, 3.313], [5.535, 9.457, 1.957], [8.052, 4.852, 7.77], [10.291, 5.068, 6.401], [2.613, 4.323, 0.514], [7.804, 9.244, 1.159], [0.161, 6.026, 8.509], [8.742, 10.304, 4.046], [5.767, 8.215, 10.479], [2.305, 7.584, 3.983], [1.41, 8.988, 9.66], [1.921, 7.282, 6.657], [4.782, 2.455, 8.001], [3.9, 1.37, 3.131], [10.18, 9.354, 0.414], [1.754, 0.822, 8.114], [8.173, 3.011, 5.952], [5.243, 3.256, 0.975], [9.746, 1.275, 1.576], [1.171, 1.244, 4.099], [10.412, 5.77, 3.922], [5.208, 0.166, 9.142], [9.202, 7.923, 3.044], [7.7, 6.521, 0.84], [6.449, 10.202, 4.932], [10.091, 6.641, 0.145], [5.901, 1.932, 5.713], [6.529, 7.509, 3.559], [7.62, 9.66, 9.421], [4.461, 6.353, 1.271], [7.915, 3.84, 0.942], [2.647, 5.053, 5.054], [2.559, 9.425, 1.36], [0.904, 3.01, 9.48], [3.86, 9.802, 4.062], [4.659, 0.696, 0.75]]}}, "run_times": ["melt and quench on the learned potential PET-MAD-S 1.6 (with VASP's single points, to correct its pressure), 6 runs (99 to 101 atoms): 6,794 to 8,739 s each on 4 vCPUs (AMD EPYC).", "r²SCAN+rVV10 relaxation in VASP, 6 runs (99 to 101 atoms): 507 to 7,673 s each on 16 vCPUs (AMD EPYC).", "r²SCAN response to a field in VASP, 4 runs (99 to 101 atoms): 1,934 to 3,340 s each on 16 vCPUs (AMD EPYC).", "r²SCAN+rVV10 force constants in VASP, 4 runs (99 to 101 atoms): 767 to 1,514 s each on 16 vCPUs (AMD EPYC, Intel Xeon).", "r²SCAN+rVV10 elastic constants in VASP, 6 runs (99 to 101 atoms): 1,106 to 1,808 s each on 16 vCPUs (AMD EPYC, Intel Xeon).", "HSE06 levels in VASP, 4 runs (99 to 101 atoms): 192 to 470 s each on 16 vCPUs (AMD EPYC).", "r²SCAN optical spectrum in VASP, 4 runs (99 to 101 atoms): 657 to 1,024 s each on 16 vCPUs (AMD EPYC, Intel Xeon)."]}